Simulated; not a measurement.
{"material": "CuS on GaSb(001)", "family": "metallic compounds on III–V and II–VI semiconductors", "design": {"semiconductor": "GaSb", "face": "(001)", "contact": "CuS"}, "name": "CuS on GaSb(001)", "semiconductor": "GaSb", "semiconductor_face": "(001)", "contact": "CuS", "contact_structure": "relaxed from COD 9009723", "contact_space_group": "P6_3/mmc", "spin": "none, so any magnetic order is left out", "terminating_element": null, "segregated_element": null, "method": "Periodic cells of alternating semiconductor and contact, each with two interfaces and its own orientation of the contact, which takes the strain. The learned potential PET-MAD chose each cell's endings and arrangement. Our DFT code then relaxed all but the semiconductor's middle in r²SCAN (PAW, 480 eV). A barrier joins r²SCAN's Fermi level to the bulk's HSE06 band edges through the electrostatic potential in that middle, with spin–orbit coupling in the valence edge. It and the interface energy are means of the cell's two interfaces. The interface energy is against the bulk semiconductor and the strained contact, whose strain energy is the learned potential's, at the chemical potentials given, which are in the middle of any range that is left free, and against the pure element for any added atoms. That with no reservoir has each cell at the potentials that favour it least, of those that the two crystals allow. A relaxation has settled once its forces are under 0.12 eV/Å and the next step promises under 0.03 eV, or once they are under 0.35 eV/Å and two steps have gained under 0.03 eV.", "check_against_measurements": {"summary": "This method failed its comparison with measurements on such contacts. Against 47 published barriers of cleanly laid contacts on III–V crystals, nearly all pure metals and two on an antimony-covered face, it was 0.30 eV off (root mean square), and 0.19 eV too low on average. The difference between two contacts on one crystal was 0.22 eV off, which is worse than the 0.17 eV of predicting none, though the difference between two semiconductors under one metal did beat that. These compounds, the ordered alloys and interface energies are unchecked. So these values are this method's, and aren't known to be a real contact's.", "properties": {}}, "notes": ["every interface is clean and at 0 K; the search lets the outer 3 to 4 Å of each crystal mix, which for a reactive metal can take up most or all of the contact, as that may be only 11 Å thick", "the search is short and can miss the lowest arrangement, and the barriers have no image lowering or band bending", "the k-mesh is shifted to leave out the zone's centre, so states at a band's very edge aren't sampled; a negative barrier means that the Fermi level lies in the band, and its size is rough", "VASP supplied the band edges' small steps from the k-mesh to the true extrema, and the spin–orbit shift"], "caution": "Some of these results are doubtful; see the notes after them.", "electron_barrier_eV": 0.57, "hole_barrier_eV": -0.03, "hse06_band_gap_eV": 0.54, "interface_energy_J_per_m2": 0.23, "interface_energy_with_no_reservoir_J_per_m2": 0.41, "values_are": "means over the cells", "cells_without_a_result": 0, "barrier_standard_error_eV": 0.14, "barrier_standard_error_is": "from the 0.14 eV by which such a contact's cells usually scatter", "chemical_potentials_against_the_elements_eV": {"Ga": -0.23, "Sb": -0.23, "Cu": -0.28, "S": -0.28}, "cells": [{"contact_face": "(0001)", "contact_strains_percent": [-2.4, -6.1], "area_angstrom2": 56.4, "formula": "Cu42Ga27S44Sb24", "electron_barrier_eV": 0.57, "hole_barrier_eV": -0.03, "interface_energy_J_per_m2": 0.23, "rough_electron_barriers_at_the_semiconductors_upper_and_lower_faces_from_the_field_in_its_middle_eV": [0.66, 0.48], "k_mesh": [6, 4, 1], "largest_force_eV_per_angstrom": 0.095, "relaxation_settled": true, "thickest_mixed_layer_angstrom": 2.7, "contact_atoms": 86, "contact_atoms_over_3.6_angstrom_from_the_semiconductors": 62, "structure_from_the_learned_potential": {"lattice_angstrom": [[4.336, 4.336, 0.0], [-8.672, 4.336, 0.0], [-2.439, 2.02, 51.121]], "species": ["S", "S", "S", "S", "S", "Cu", "Cu", "Cu", "Ga", "S", "S", "S", "S", "Cu", "Ga", "S", "Ga", "Sb", "Sb", "Sb", "Ga", "Ga", "Ga", "Sb", "Sb", "Sb", "Ga", "Ga", "Ga", "Sb", "Sb", "Sb", "Ga", "Ga", "Ga", "Sb", "Sb", "Sb", "Ga", "Ga", "Ga", "Sb", "Sb", "Sb", "Ga", "Ga", "Ga", "Sb", "Sb", "Sb", "Ga", "Ga", "Ga", "Sb", "Sb", "Sb", "Ga", "Ga", "Ga", "Sb", "Sb", "Sb", "Ga", "Ga", "Cu", "S", "S", "Cu", "S", "Ga", "S", "Cu", "Cu", "Cu", "Cu", "Cu", "Cu", "S", "S", "S", "Cu", "Cu", "Cu", "Cu", "Cu", "S", "S", "S", "S", "S", "S", "S", "S", "S", "S", "S", "S", "Cu", "Cu", "Cu", "Cu", "Cu", "Cu", "Cu", "Cu", "Cu", "Cu", "S", "S", "S", "S", "S", "Cu", "Cu", "Cu", "Cu", "Cu", "S", "S", "S", "S", "S", "S", "S", "S", "S", "S", "Cu", "Cu", "Cu", "Cu", "Cu", "Cu", "Cu", "Cu", "Cu", "Cu"], "cartesian_positions_angstrom": [[-0.714, 0.923, -16.839], [-6.024, 6.102, -16.666], [-2.469, 6.941, -16.666], [0.28, 4.6, -16.536], [-3.58, 3.722, -16.078], [-0.53, 1.977, -14.864], [-0.47, 4.48, -14.392], [-2.687, 7.308, -14.403], [-3.598, 3.688, -13.749], [-7.657, 5.0, -13.684], [-0.829, 6.43, -13.292], [-1.548, 2.963, -13.121], [-4.063, 5.83, -12.962], [3.314, 5.017, -12.752], [-6.279, 5.821, -12.099], [1.781, 3.688, -11.965], [-2.207, 6.229, -11.376], [-2.129, 3.988, -9.991], [-6.473, 4.216, -10.002], [2.131, 5.012, -9.869], [4.322, 4.338, -8.5], [-4.26, 4.318, -8.464], [-0.038, 4.363, -8.428], [-4.343, 6.505, -6.94], [0.024, 2.171, -6.912], [-0.012, 6.518, -6.873], [-2.168, 2.168, -5.366], [-2.168, 6.504, -5.366], [2.168, 2.168, -5.366], [-2.168, 4.336, -3.833], [-6.504, 4.336, -3.833], [2.168, 4.336, -3.833], [4.336, 4.336, -2.3], [0.0, 4.336, -2.3], [-4.336, 4.336, -2.3], [0.0, 2.168, -0.766], [0.0, 6.504, -0.766], [-4.336, 6.504, -0.766], [-2.168, 6.504, 0.766], [2.168, 2.168, 0.766], [-2.168, 2.168, 0.766], [-6.504, 4.336, 2.3], [2.168, 4.336, 2.3], [-2.168, 4.336, 2.3], [0.0, 4.336, 3.833], [-4.336, 4.336, 3.833], [0.0, 0.0, 3.833], [0.0, 6.504, 5.366], [-4.336, 6.504, 5.366], [0.0, 2.168, 5.366], [2.162, 2.146, 6.914], [-2.166, 2.146, 6.907], [-2.165, 6.532, 6.906], [-2.19, 4.342, 8.391], [2.164, 4.309, 8.445], [-6.468, 4.334, 8.48], [-4.331, 8.567, 9.984], [-0.055, 4.404, 9.935], [-4.269, 4.313, 10.043], [-0.101, 2.156, 11.336], [-4.181, 6.469, 11.65], [-0.178, 6.495, 11.557], [2.066, 2.132, 12.777], [-2.236, 1.9, 12.874], [-2.121, 7.003, 13.205], [-6.83, 4.739, 14.32], [2.214, 4.112, 14.048], [-4.271, 7.425, 14.473], [-2.023, 3.213, 14.775], [-3.014, 5.382, 15.162], [-0.811, 6.2, 15.036], [-5.284, 5.473, 15.921], [0.056, 4.087, 15.402], [-8.028, 4.978, 16.244], [2.705, 3.725, 16.274], [-3.044, 1.928, 16.285], [-1.197, 6.956, 17.095], [0.82, 2.755, 17.05], [-5.412, 4.692, 18.027], [-4.559, 8.246, 17.971], [-5.936, 5.55, 20.186], [-7.026, 3.095, 19.012], [-0.042, 4.51, 18.057], [-1.02, 0.822, 19.75], [-3.429, 3.73, 18.216], [-2.786, 1.656, 18.447], [2.121, 3.286, 20.766], [-7.709, 4.254, 20.839], [-4.631, 2.304, 21.107], [-1.022, 2.793, 20.876], [-4.097, 4.524, 21.101], [-2.005, 5.357, 18.494], [2.119, 3.362, 22.822], [-7.49, 4.131, 22.944], [-4.662, 1.775, 23.056], [-1.163, 2.573, 22.876], [-3.918, 4.976, 23.083], [-4.65, 7.022, 23.816], [-5.539, 3.647, 24.002], [-2.626, 1.051, 23.737], [0.764, 1.83, 23.831], [-1.84, 4.532, 23.804], [-5.982, 5.626, 25.601], [-6.836, 2.171, 25.8], [0.101, 3.854, 25.584], [-0.757, 0.419, 25.583], [-3.403, 3.026, 25.785], [-4.516, 7.104, 26.187], [-5.379, 3.668, 26.312], [-2.765, 1.007, 26.096], [0.703, 1.884, 26.19], [-1.877, 4.491, 26.147], [-4.489, 7.117, 28.482], [-5.366, 3.638, 28.578], [-2.778, 1.022, 28.405], [0.736, 1.87, 28.486], [-1.903, 4.506, 28.45], [2.178, 3.384, 29.219], [-7.36, 4.231, 29.318], [-4.756, 1.615, 29.243], [-1.287, 2.488, 29.148], [-3.88, 5.128, 29.255], [2.171, 3.438, 31.328], [-7.372, 4.199, 31.439], [-4.749, 1.603, 31.337], [-1.298, 2.512, 31.233], [-3.897, 5.129, 31.368], [-5.923, 5.758, 31.972], [-6.734, 2.197, 32.241], [0.164, 3.933, 32.193], [-0.702, 0.572, 32.162], [-3.282, 3.12, 32.036], [-4.291, 6.885, 34.497], [-5.018, 3.885, 34.726], [-2.595, 0.903, 34.601], [0.861, 1.816, 33.848], [-1.738, 4.583, 34.058]]}, "structure_relaxed_in_r2scan": {"lattice_angstrom": [[4.336, 4.336, 0.0], [-8.672, 4.336, 0.0], [-2.472, 1.859, 51.086]], "species": ["S", "S", "S", "S", "S", "Cu", "Cu", "Cu", "Ga", "S", "S", "S", "S", "Cu", "Ga", "S", "Ga", "Sb", "Sb", "Sb", "Ga", "Ga", "Ga", "Sb", "Sb", "Sb", "Ga", "Ga", "Ga", "Sb", "Sb", "Sb", "Ga", "Ga", "Ga", "Sb", "Sb", "Sb", "Ga", "Ga", "Ga", "Sb", "Sb", "Sb", "Ga", "Ga", "Ga", "Sb", "Sb", "Sb", "Ga", "Ga", "Ga", "Sb", "Sb", "Sb", "Ga", "Ga", "Ga", "Sb", "Sb", "Sb", "Ga", "Ga", "Cu", "S", "S", "Cu", "S", "Ga", "S", "Cu", "Cu", "Cu", "Cu", "Cu", "Cu", "S", "S", "S", "Cu", "Cu", "Cu", "Cu", "Cu", "S", "S", "S", "S", "S", "S", "S", "S", "S", "S", "S", "S", "Cu", "Cu", "Cu", "Cu", "Cu", "Cu", "Cu", "Cu", "Cu", "Cu", "S", "S", "S", "S", "S", "Cu", "Cu", "Cu", "Cu", "Cu", "S", "S", "S", "S", "S", "S", "S", "S", "S", "S", "Cu", "Cu", "Cu", "Cu", "Cu", "Cu", "Cu", "Cu", "Cu", "Cu"], "cartesian_positions_angstrom": [[-0.665, 1.059, -16.856], [-6.048, 6.189, -16.874], [-2.608, 6.833, -16.804], [0.298, 4.826, -16.554], [-3.644, 3.813, -15.881], [-0.49, 2.034, -14.842], [-0.47, 4.516, -14.401], [-2.59, 7.418, -14.58], [-3.584, 3.691, -13.584], [-7.641, 5.012, -13.704], [-0.888, 6.471, -13.297], [-1.507, 2.965, -13.084], [-4.086, 5.845, -12.888], [3.339, 5.004, -12.761], [-6.304, 5.852, -12.062], [1.752, 3.725, -11.99], [-2.237, 6.272, -11.375], [-2.107, 4.052, -9.964], [-6.474, 4.228, -9.991], [2.135, 4.999, -9.869], [4.321, 4.324, -8.488], [-4.266, 4.299, -8.446], [-0.002, 4.339, -8.399], [-4.342, 6.495, -6.93], [0.024, 2.148, -6.899], [-0.016, 6.505, -6.866], [-2.168, 2.168, -5.366], [-2.168, 6.504, -5.366], [2.168, 2.168, -5.366], [-2.168, 4.336, -3.833], [-6.504, 4.336, -3.833], [2.168, 4.336, -3.833], [4.336, 4.336, -2.3], [0.0, 4.336, -2.3], [-4.336, 4.336, -2.3], [0.0, 2.168, -0.766], [0.0, 6.504, -0.766], [-4.336, 6.504, -0.766], [-2.168, 6.504, 0.766], [2.168, 2.168, 0.766], [-2.168, 2.168, 0.766], [-6.504, 4.336, 2.3], [2.168, 4.336, 2.3], [-2.168, 4.336, 2.3], [0.0, 4.336, 3.833], [-4.336, 4.336, 3.833], [0.0, 0.0, 3.833], [0.0, 6.504, 5.366], [-4.336, 6.504, 5.366], [0.0, 2.168, 5.366], [2.162, 2.167, 6.897], [-2.166, 2.155, 6.885], [-2.164, 6.54, 6.894], [-2.196, 4.344, 8.362], [2.173, 4.334, 8.422], [-6.448, 4.357, 8.449], [-4.306, 8.576, 9.928], [-0.056, 4.414, 9.876], [-4.266, 4.367, 10.033], [-0.053, 2.175, 11.26], [-4.131, 6.532, 11.615], [-0.148, 6.501, 11.502], [2.111, 2.242, 12.734], [-2.185, 1.986, 12.799], [-2.085, 7.022, 13.183], [-6.742, 4.914, 14.303], [2.301, 4.246, 13.954], [-4.191, 7.802, 14.589], [-2.014, 3.639, 14.301], [-2.856, 6.128, 15.84], [-0.734, 6.406, 14.966], [-5.216, 5.798, 15.802], [-0.009, 4.206, 15.176], [-7.635, 5.166, 16.597], [2.59, 4.085, 16.221], [-3.248, 2.911, 15.968], [-0.64, 7.277, 17.94], [0.719, 3.09, 16.955], [-5.734, 4.957, 17.824], [-4.666, 8.361, 17.834], [-5.945, 5.552, 19.989], [-6.793, 2.045, 20.164], [-0.218, 4.793, 17.835], [-0.774, 0.352, 19.938], [-3.317, 2.867, 20.099], [-2.95, 2.066, 17.98], [2.057, 3.221, 20.701], [-7.422, 4.068, 20.828], [-4.789, 1.385, 20.934], [-1.242, 2.391, 20.792], [-3.966, 4.89, 20.865], [-2.243, 5.622, 18.027], [2.128, 3.211, 22.769], [-7.415, 4.07, 22.912], [-4.815, 1.471, 22.978], [-1.32, 2.331, 22.846], [-3.955, 4.926, 22.941], [-4.58, 6.955, 23.718], [-5.433, 3.48, 23.792], [-2.775, 0.847, 23.695], [0.685, 1.768, 23.712], [-1.956, 4.304, 23.749], [-6.087, 5.606, 25.552], [-6.942, 2.149, 25.702], [0.028, 3.874, 25.472], [-0.864, 0.41, 25.529], [-3.455, 3.036, 25.667], [-4.616, 7.085, 26.092], [-5.454, 3.633, 26.149], [-2.857, 1.012, 26.067], [0.599, 1.883, 26.088], [-1.942, 4.486, 26.113], [-4.526, 7.096, 28.367], [-5.396, 3.643, 28.413], [-2.835, 1.001, 28.334], [0.676, 1.846, 28.359], [-1.937, 4.482, 28.384], [2.126, 3.354, 29.103], [-7.399, 4.21, 29.194], [-4.814, 1.632, 29.147], [-1.342, 2.461, 29.08], [-3.922, 5.111, 29.168], [2.113, 3.439, 31.19], [-7.423, 4.199, 31.303], [-4.816, 1.643, 31.236], [-1.321, 2.502, 31.159], [-3.911, 5.106, 31.28], [-5.948, 5.754, 31.754], [-6.809, 2.211, 32.203], [0.112, 3.978, 32.006], [-0.731, 0.552, 32.062], [-3.316, 3.097, 31.985], [-4.337, 6.598, 34.41], [-4.972, 3.948, 34.636], [-2.707, 0.861, 34.507], [0.627, 1.639, 34.297], [-1.801, 4.632, 34.058]]}}], "notes_on_the_results": {"notes": ["at hole barriers under −0.07 eV the Fermi level is inside r²SCAN's own valence band, whose holes may hold the barrier up", "in its cell the two crystals have mixed, so the interface isn't abrupt: the barrier there is that of the mixed layer found, and not of the contact's own crystal and face, and the interface energy includes the heat of that reaction, as far as this thin cell and short search let it go", "the search could add or remove atoms at the chemical potentials given, as if from a reservoir, and the interface energy includes what that gained; had the two crystals been their only source, with pure elements left over, the same cells would give 0.41 J/m², or less if those elements reacted in turn", "the calculated gap is 0.2 to 0.4 eV narrower than the measured one"]}, "run_times": ["structure search with the learned potential PET-MAD (137 atoms): 1,106 s on 16 vCPUs (AMD EPYC).", "r²SCAN relaxation in our DFT code (137 atoms): 1,313 s on 16 vCPUs (AMD EPYC).", "r²SCAN single point in our DFT code (137 atoms): 1,298 s on 60 vCPUs (AMD EPYC)."]}